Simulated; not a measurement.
{"material": "Ir(001) on GeO₂(101) (rutile structure)", "family": "metal films on oxides and halides", "design": {"metal": "Ir(001)", "substrate": "r-GeO2(101)"}, "interface": "Ir(001) on GeO₂(101) (rutile structure)", "metal_structure": "fcc", "model": "A clean film on a clean face, at 0 K. It is strained to a common cell with at least six of its atoms to a layer, and never to a smaller one or a multiple of that, even where the two lattices match, so it usually meets the face at many different sites. The work of adhesion is the work to part them, or twice the metal's surface energy if that is less. The contact angle follows from it by the Young–Dupré equation.", "method": "r²SCAN+rVV10 with PAW at 450 eV, in the DFT code. The learned potential PET-MAD searched for the face's reconstruction and the film's placing, and DFT relaxed the lowest that it found, with the ceramic's lower half held and the film's outer layers rigid. There is no dipole correction. Each material's crystal and surface energy, and an insulator's band edges, were calculated once beforehand, and aren't among this design's timed runs.", "check_against_measurements": {"summary": "The work of adhesion was compared with published wetting, mostly read at second hand (Harding 1970, Ogino 1973, Li 1992, Gladkikh 2015, and others). Nearly all is of liquid drops, whose works were divided by 0.78, the median ratio of the liquids' measured tensions to the calculated surface energies. On 46 pairs, changes were 0.73 J/m² off, against 0.84 for predicting none, but changes of substrate alone were no better than predicting none, and Fe, Co and Ni on silica came out about 1 J/m² too low. So the least change is supported only for a change of metal. A single contact angle, fitted to all pairs, does better, at 0.60. Pairs that reacted in the laboratory were left out, though some are allowed here, such as Ti on MgO. The angle was not scored, and the height and the barrier are unchecked. Three pairs that were found later, on Y₂O₃ and BaTiO₃, were missed by 0.4 to 0.6 J/m², and leave those figures nearly as they are. Only 16 of the listed crystals were compared, so the rest are unchecked, as are films of Sb, Bi and compounds.", "properties": {"work of adhesion": {"bar": "missed, with an error in a change of 0.73 J/m² where at most 0.45 was allowed, and 73% of signs right where 80% were needed", "least_change_taken_as_resolved": "0.8 J/m²"}}, "failed": {"a work of adhesion's change between two substrates": "an error in a change of 0.68 J/m², against a bar of 0.45 and 0.60 for predicting no change"}}, "known_limit": "The work to part is the strained film's, while the metal's surface energy is the unstrained one. The contact angle, the cap on the work of adhesion and any interface energy therefore mix the two, and may be biased where the strain changes the film's area by over 5%, as it does in this cell. The size of that bias wasn't calculated.", "work_of_adhesion_J_per_m2": 2.0, "work_to_part_J_per_m2": 2.0, "work_to_part_before_sides_relax_J_per_m2": 3.36, "work_to_part_by_PET_MAD_J_per_m2": 1.45, "given_back_as_sides_relax_J_per_m2": {"film": 0.13, "ceramic": 1.22}, "contact_angle_degrees": 116, "metal_surface_energy_J_per_m2": 3.55, "ceramic_surface_energy_mean_of_both_faces_J_per_m2": 2.03, "first_layer_above_highest_ceramic_atom_angstrom": 1.67, "first_layer_to_nearest_ceramic_atom": {"Ir–O": {"least_angstrom": 2.02, "mean_angstrom": 2.33, "film_atoms": 10, "film_atoms_near_the_least": 7, "near_means_within_angstrom": 0.35}, "Ir–Ge": {"least_angstrom": 2.48, "mean_angstrom": 2.92, "film_atoms": 10, "film_atoms_near_the_least": 4, "near_means_within_angstrom": 0.35}}, "in_the_top_angstrom_of_a_cell_of_the_bare_face": "2 O and 2 Ge", "area_angstrom2": 69.3, "film_principal_strains": [-0.0268, -0.0317], "angle_as_laid_between_film_shortest_in_plane_bond_and_face_shortest_repeat_degrees": 0.0, "k_mesh": [5, 2, 1], "electron_barrier_with_HSE06_edges_eV": 1.11, "ceramic_HSE06_gap_on_its_mesh_eV": 3.82, "barrier_range_over_the_middle_atoms_eV": 0.58, "barrier_definition": "The bulk's HSE06 conduction edge, lined up on the electrostatic potential at the slab's middle atoms, less the slab's r²SCAN+rVV10 Fermi level. The range is the span of those atoms' line-ups. That span is between single sites of a thin, relaxed slab, and isn't the mean's error. In 173 test designs the innermost atoms alone moved the mean by at most about 0.25 eV.", "bulk_HSE06_and_r2SCAN_edges_seconds_on_16_CPUs": 10, "structure_relaxed_by_PET_MAD": {"cell_angstrom": [[-5.251, 0.0, 0.0], [0.0, -13.193, 0.0], [0.0, 0.0, 27.624]], "elements": ["O", "O", "O", "O", "O", "O", "Ge", "Ge", "Ge", "Ge", "Ge", "Ge", "O", "O", "O", "O", "O", "O", "O", "O", "O", "O", "O", "O", "Ge", "Ge", "Ge", "Ge", "Ge", "Ge", "O", "O", "O", "O", "O", "O", "O", "O", "O", "O", "O", "O", "Ge", "Ge", "Ge", "Ge", "Ge", "Ge", "O", "O", "O", "O", "O", "O", "O", "O", "O", "O", "O", "O", "Ge", "Ge", "Ge", "Ge", "Ge", "Ge", "O", "O", "O", "O", "O", "O", "Ir", "Ir", "Ir", "Ir", "Ir", "Ir", "Ir", "Ir", "Ir", "Ir", "Ir", "Ir", "Ir", "Ir", "Ir", "Ir", "Ir", "Ir", "Ir", "Ir", "Ir", "Ir", "Ir", "Ir", "Ir", "Ir", "Ir", "Ir", "Ir", "Ir", "Ir", "Ir", "Ir", "Ir", "Ir", "Ir", "Ir", "Ir", "Ir", "Ir"], "positions_angstrom": [[-4.482, -5.85, 5.5], [-4.482, -1.453, 5.5], [-4.482, -10.248, 5.5], [-1.856, -5.141, 5.5], [-1.856, -0.744, 5.5], [-1.856, -9.539, 5.5], [-0.709, -6.256, 6.359], [-0.709, -1.858, 6.359], [-0.709, -10.654, 6.359], [-3.334, -9.133, 6.359], [-3.334, -4.736, 6.359], [-3.334, -0.338, 6.359], [-1.984, -7.385, 7.022], [-1.984, -2.987, 7.022], [-1.984, -11.782, 7.022], [-4.609, -8.004, 7.022], [-4.609, -3.606, 7.022], [-4.609, -12.402, 7.022], [-0.589, -5.695, 8.082], [-0.589, -1.297, 8.082], [-0.589, -10.092, 8.082], [-3.214, -5.298, 8.081], [-3.214, -0.901, 8.081], [-3.214, -9.696, 8.081], [-2.072, -6.653, 8.756], [-2.072, -2.256, 8.756], [-2.072, -11.051, 8.756], [-4.697, -8.738, 8.756], [-4.697, -4.34, 8.756], [-4.697, -13.136, 8.756], [-3.576, -7.451, 9.501], [-3.576, -3.053, 9.501], [-3.576, -11.848, 9.501], [-0.95, -7.941, 9.501], [-0.95, -3.543, 9.501], [-0.95, -12.338, 9.501], [-2.121, -5.785, 10.448], [-2.164, -1.349, 10.432], [-2.118, -10.152, 10.46], [-4.732, -5.249, 10.448], [-4.789, -0.835, 10.439], [-4.754, -9.609, 10.464], [-3.615, -6.645, 11.185], [-3.689, -2.157, 11.152], [-3.619, -10.954, 11.179], [-1.024, -8.779, 11.2], [-0.979, -4.427, 11.144], [-1.062, -0.024, 11.162], [-2.506, -7.973, 11.985], [-2.527, -3.542, 11.801], [-2.533, -12.338, 11.942], [-5.125, -7.445, 11.967], [-5.155, -3.05, 11.93], [-5.15, -11.831, 11.85], [-1.086, -5.252, 12.816], [-1.091, -0.855, 12.855], [-1.026, -9.602, 12.924], [-3.66, -5.802, 12.875], [-3.708, -1.374, 12.861], [-3.711, -10.099, 12.906], [-5.245, -6.548, 13.634], [-5.252, -2.199, 13.648], [-5.265, -11.031, 13.47], [-2.551, -8.838, 13.8], [-2.682, -4.357, 13.379], [-2.62, -13.224, 13.643], [-1.559, -7.218, 14.33], [-1.566, -3.282, 14.298], [-1.488, -11.758, 14.298], [-4.139, -7.955, 14.548], [-4.15, -3.727, 14.257], [-4.148, -12.227, 14.287], [-5.395, -14.553, 16.043], [-4.166, -12.123, 16.319], [-4.275, -9.354, 16.252], [-4.247, -6.435, 16.093], [-4.162, -16.936, 16.302], [-8.028, -14.379, 15.962], [-6.775, -12.061, 16.337], [-6.901, -9.321, 16.314], [-6.87, -6.611, 16.288], [-6.796, -16.86, 16.299], [-5.487, -15.832, 18.31], [-5.493, -13.205, 18.328], [-5.515, -10.583, 18.199], [-5.526, -7.935, 18.221], [-5.503, -5.285, 18.138], [-2.873, -15.828, 18.316], [-2.857, -13.211, 18.29], [-2.914, -10.565, 18.212], [-2.907, -7.91, 18.235], [-2.877, -5.263, 18.155], [-4.194, -14.52, 20.207], [-4.194, -11.882, 20.207], [-4.194, -9.243, 20.207], [-4.194, -6.604, 20.207], [-4.194, -17.159, 20.207], [-6.819, -14.52, 20.207], [-6.819, -11.882, 20.207], [-6.819, -9.243, 20.207], [-6.819, -6.604, 20.207], [-6.819, -17.159, 20.207], [-5.507, -15.839, 22.124], [-5.507, -13.201, 22.124], [-5.507, -10.562, 22.124], [-5.507, -7.924, 22.124], [-5.507, -5.285, 22.124], [-2.881, -15.839, 22.124], [-2.881, -13.201, 22.124], [-2.881, -10.562, 22.124], [-2.881, -7.924, 22.124], [-2.881, -5.285, 22.124]]}, "structure_relaxed_by_DFT": {"cell_angstrom": [[-5.251, 0.0, 0.0], [0.0, -13.193, 0.0], [0.0, 0.0, 27.624]], "elements": ["O", "O", "O", "O", "O", "O", "Ge", "Ge", "Ge", "Ge", "Ge", "Ge", "O", "O", "O", "O", "O", "O", "O", "O", "O", "O", "O", "O", "Ge", "Ge", "Ge", "Ge", "Ge", "Ge", "O", "O", "O", "O", "O", "O", "O", "O", "O", "O", "O", "O", "Ge", "Ge", "Ge", "Ge", "Ge", "Ge", "O", "O", "O", "O", "O", "O", "O", "O", "O", "O", "O", "O", "Ge", "Ge", "Ge", "Ge", "Ge", "Ge", "O", "O", "O", "O", "O", "O", "Ir", "Ir", "Ir", "Ir", "Ir", "Ir", "Ir", "Ir", "Ir", "Ir", "Ir", "Ir", "Ir", "Ir", "Ir", "Ir", "Ir", "Ir", "Ir", "Ir", "Ir", "Ir", "Ir", "Ir", "Ir", "Ir", "Ir", "Ir", "Ir", "Ir", "Ir", "Ir", "Ir", "Ir", "Ir", "Ir", "Ir", "Ir", "Ir", "Ir"], "positions_angstrom": [[-4.482, -5.85, 5.5], [-4.482, -1.453, 5.5], [-4.482, -10.248, 5.5], [-1.856, -5.141, 5.5], [-1.856, -0.744, 5.5], [-1.856, -9.539, 5.5], [-0.709, -6.256, 6.359], [-0.709, -1.858, 6.359], [-0.709, -10.654, 6.359], [-3.334, -9.133, 6.359], [-3.334, -4.736, 6.359], [-3.334, -0.338, 6.359], [-1.984, -7.385, 7.022], [-1.984, -2.987, 7.022], [-1.984, -11.782, 7.022], [-4.609, -8.004, 7.022], [-4.609, -3.606, 7.022], [-4.609, -12.402, 7.022], [-0.589, -5.695, 8.082], [-0.589, -1.297, 8.082], [-0.589, -10.092, 8.082], [-3.214, -5.298, 8.081], [-3.214, -0.901, 8.081], [-3.214, -9.696, 8.081], [-2.072, -6.653, 8.756], [-2.072, -2.256, 8.756], [-2.072, -11.051, 8.756], [-4.697, -8.738, 8.756], [-4.697, -4.34, 8.756], [-4.697, -13.136, 8.756], [-3.576, -7.451, 9.501], [-3.576, -3.053, 9.501], [-3.576, -11.848, 9.501], [-0.95, -7.941, 9.501], [-0.95, -3.543, 9.501], [-0.95, -12.338, 9.501], [-2.12, -5.777, 10.437], [-2.16, -1.349, 10.422], [-2.12, -10.151, 10.448], [-4.733, -5.251, 10.441], [-4.785, -0.834, 10.43], [-4.755, -9.616, 10.449], [-3.606, -6.648, 11.185], [-3.684, -2.158, 11.158], [-3.618, -10.958, 11.187], [-1.022, -8.786, 11.198], [-0.973, -4.418, 11.155], [-1.054, -0.016, 11.169], [-2.509, -7.974, 11.957], [-2.536, -3.554, 11.798], [-2.536, -12.337, 11.926], [-5.127, -7.45, 11.941], [-5.159, -3.043, 11.919], [-5.156, -11.817, 11.853], [-1.085, -5.256, 12.813], [-1.1, -0.863, 12.828], [-1.036, -9.6, 12.907], [-3.668, -5.818, 12.873], [-3.711, -1.368, 12.843], [-3.712, -10.082, 12.889], [-5.255, -6.577, 13.604], [-5.249, -2.175, 13.659], [-5.258, -11.005, 13.485], [-2.548, -8.832, 13.792], [-2.691, -4.375, 13.379], [-2.615, -13.233, 13.64], [-1.568, -7.228, 14.27], [-1.582, -3.286, 14.274], [-1.48, -11.773, 14.265], [-4.153, -7.942, 14.51], [-4.162, -3.738, 14.22], [-4.136, -12.22, 14.247], [-5.377, -14.552, 15.997], [-4.167, -12.118, 16.268], [-4.281, -9.386, 16.194], [-4.244, -6.466, 16.108], [-4.169, -16.951, 16.259], [-8.009, -14.402, 15.9], [-6.786, -12.054, 16.29], [-6.909, -9.334, 16.247], [-6.856, -6.584, 16.237], [-6.797, -16.878, 16.26], [-5.496, -15.833, 18.266], [-5.499, -13.202, 18.267], [-5.528, -10.59, 18.159], [-5.535, -7.939, 18.133], [-5.523, -5.273, 18.095], [-2.88, -15.85, 18.263], [-2.866, -13.239, 18.24], [-2.925, -10.594, 18.141], [-2.913, -7.933, 18.142], [-2.894, -5.282, 18.106], [-4.204, -14.53, 20.153], [-4.204, -11.891, 20.153], [-4.204, -9.253, 20.153], [-4.204, -6.614, 20.153], [-4.204, -17.168, 20.153], [-6.829, -14.53, 20.153], [-6.829, -11.891, 20.153], [-6.829, -9.253, 20.153], [-6.829, -6.614, 20.153], [-6.829, -17.168, 20.153], [-5.516, -15.849, 22.07], [-5.516, -13.21, 22.07], [-5.516, -10.572, 22.07], [-5.516, -7.933, 22.07], [-5.516, -5.295, 22.07], [-2.891, -15.849, 22.07], [-2.891, -13.21, 22.07], [-2.891, -10.572, 22.07], [-2.891, -7.933, 22.07], [-2.891, -5.295, 22.07]]}, "run_times": ["search of a film's placings with PET-MAD (112 atoms): 138 s on 16 vCPUs (AMD EPYC).", "r²SCAN+rVV10 relaxation of a slab, 5 runs (40 to 112 atoms): 25 to 456 s each on 16 vCPUs (AMD EPYC).", "r²SCAN+rVV10 levels of a slab (112 atoms): 65 s on 16 vCPUs (AMD EPYC)."]}